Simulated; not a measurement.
{"material": "amorphous As₃₅Sb₃₁Se₃₄", "nominal_atomic_percent": {"As": 35.0, "Sb": 31.0, "Se": 34.0}, "how_its_cells_were_made": "A learned potential (a NEP) cooled 6 melts of about 100 atoms (starting temperature 1200 K) at 0.7 K/ps, under 0.3 GPa, and another, PET-MAD, annealed them. VASP, in r²SCAN+rVV10 without spin, then relaxed each glass's atoms and volume at 0 K. The melts were cooled under a load, which was chosen to bring six trial glasses near their measured densities. So fast a quench leaves more disorder than a real glass has, and the composition may really crystallise or unmix.", "cells": 6, "density": {"method": "The volume that VASP's r²SCAN+rVV10 gave after the learned potential's quench.", "known_error": "It was about 4% under the measured density in 32 chalcogenide glasses and films.", "g_per_cm3": 5.22}, "thermal_conductivity": {"method": "Calculated by the harmonic theory of Allen and Feldman, in r²SCAN+rVV10 without spin, by our plane-wave PAW DFT code. That relaxed each cell's atoms again at its volume, to 0.003 eV/Å, and found its force constants by perturbation theory, at 300 eV and Γ. They were interpolated to 4×4×4 wavevectors, with the long-ranged forces of the Born charges. Those forces are left out in cells 3, 4 and 5, where the filled and empty levels at that k-point, which may be a defect's, lie within 0.5 eV, and the levels there are smeared by 0.05 eV. A mode's diffusivity sums its couplings to the others by the heat flux, and we gave that sum's delta function a Gaussian's standard deviation of 0.36 to 0.37 meV, which is four spacings of the lower half of the modes. The modes have Bose–Einstein statistics, and the structure is frozen at every temperature. Anharmonicity, the long free paths of sound waves, any electrons' heat and a film's interfaces are left out.", "known_error": "It usually reads low, and it failed its check on changes. For about 35 chalcogenide glasses and films at room temperature, it gave a median of about 0.75 of the measured value, and 0.6 to 1.15 for eight in ten. Most bulk selenides read about 0.7, as did Ge₂Sb₂Te₅, the best-measured film, while one laboratory's films and two Te-rich glasses mostly read high. It followed the changes among bulk Ge–Ga–Se glasses, but among like tellurides it did worse than assuming none. Other temperatures are unchecked, and many such glasses soften or crystallise below 600 K.", "numerical_tests": "In tests on about ten chalcogenide cells, another k-point moved the value at 300 K by up to 4%, and the recommended 500 eV by about 1% at most. Leaving out the Born charges' forces lowered it by 2 to 6%. VASP's force constants, with our own sum, gave 7% more in one cell. Twice the atoms moved GeSe₂'s by −1 ± 3%.", "cautions": ["Some of these results are doubtful; see the notes after them."], "at_300_k_w_per_m_k": 0.156, "its_standard_error_over_the_cells": 0.003, "by_cell_at_300_k_w_per_m_k": {"1": 0.164, "2": 0.163, "3": 0.146, "4": 0.148, "5": 0.16, "6": 0.157}, "thermal_diffusivity_at_300_k_mm2_per_s": 0.113, "by_temperature_w_per_m_k": {"100 K": 0.143, "150 K": 0.151, "200 K": 0.154, "250 K": 0.156, "300 K": 0.156, "400 K": 0.157, "500 K": 0.158, "600 K": 0.158}, "notes_on_the_results": {"cautions": ["In cells 2 and 5, some interpolated modes away from Γ are imaginary, and are left out."]}}, "minimum_thermal_conductivity": {"method": "Cahill and Pohl's formula, for comparison, with the speeds of sound from Voigt's averages of VASP's r²SCAN+rVV10 elastic constants. For those a learned potential proposed how the ions follow a strain.", "known_error": "It reads high. For about 35 chalcogenides, the value at 300 K was a median 1.3 times the measured one, and 1.1 to 2.1 for eight in ten. Such cells' Young's moduli average about 14% under the measured ones, so the speeds are probably a little low.", "longitudinal_and_transverse_speeds_km_per_s": [2.42, 1.3], "at_300_k_w_per_m_k": 0.29, "at_high_temperature_w_per_m_k": 0.3}, "thermodynamics": {"method": "Our harmonic sums over the same r²SCAN+rVV10 modes of our DFT code, at constant volume.", "known_error": "They weren't checked against measurements. They leave out anharmonicity, expansion, the glass transition and the configurational entropy.", "heat_capacity_j_per_g_k": {"100 K": 0.203, "150 K": 0.237, "200 K": 0.252, "250 K": 0.259, "300 K": 0.264, "400 K": 0.268, "500 K": 0.271, "600 K": 0.272}, "vibrational_entropy_at_300_k_j_per_k_and_mole_of_atoms": 43.1, "zero_point_energy_mev_per_atom": 23.6}, "vibrations": {"method": "Our sums over the same harmonic r²SCAN+rVV10 modes and Allen–Feldman diffusivities of our DFT code, with the cells pooled. A participation ratio is 1 where all atoms share a mode's energy equally.", "known_error": "They weren't checked against measurements. In four cells of various glasses, VASP's wavenumbers agreed within about 5 cm⁻¹ (root mean square). So small a cell describes the lowest band poorly, and overstates a localised mode's participation ratio.", "columns": ["per cent of the modes", "their mean diffusivity in mm²/s", "per cent of the conductivity at 300 K", "their mean participation ratio at Γ", "per cent of the infrared intensity at Γ, by the Born charges of cells 1, 2 and 6"], "by_wavenumber_per_cm": {"0 to 20": [2.3, 0.493, 10.5, 0.39, 0.3], "20 to 40": [8.7, 0.298, 23.7, 0.47, 2.3], "40 to 60": [12.0, 0.204, 22.3, 0.47, 4.2], "60 to 80": [12.3, 0.156, 17.4, 0.46, 6.6], "80 to 100": [10.4, 0.112, 10.5, 0.41, 6.6], "100 to 120": [7.4, 0.063, 4.2, 0.29, 7.7], "120 to 140": [3.6, 0.028, 0.9, 0.15, 5.7], "140 to 160": [4.4, 0.032, 1.2, 0.11, 12.3], "160 to 180": [6.6, 0.036, 2.0, 0.15, 17.5], "180 to 200": [10.0, 0.041, 3.6, 0.22, 17.3], "200 to 220": [9.5, 0.031, 2.5, 0.19, 12.1], "220 to 240": [7.6, 0.016, 1.0, 0.12, 4.6], "240 to 260": [4.8, 0.008, 0.3, 0.07, 2.3], "260 to 280": [0.5, 0.004, 0.0, 0.04, 0.4], "280 to 300": [0.1, 0.0, 0.0, 0.02, 0.0]}}, "dielectric_response": {"method": "Perturbation theory in r²SCAN+rVV10 by our DFT code, on one shifted k-point, with the ions' part from the harmonic modes at Γ. One soft mode can dominate that part in a cell, so these are medians over cells 1, 2 and 6.", "known_error": "These weren't checked against measurements, and defect levels in a quenched cell's gap can inflate them. In 99 chalcogenide cells the electronic constant was a median 6% above that of a method in VASP, and the static one 9%. In cells 1, 2 and 6, the program warned that the k-points may be too few for this response.", "electronic_dielectric_constant": 15.0, "static_dielectric_constant": 26.7, "mean_born_charges_e": {"As": -0.05, "Sb": 2.45, "Se": -2.18}}, "run_times": ["r²SCAN+rVV10 relaxation, perturbation theory with a field and Allen–Feldman sums in our DFT code, 3 runs (100 atoms): 1,002 to 1,092 s each on 16 vCPUs (AMD EPYC).", "r²SCAN+rVV10 relaxation, perturbation theory and Allen–Feldman sums in our DFT code, 3 runs (100 atoms): 744 to 1,003 s each on 16 vCPUs (AMD EPYC)."]}